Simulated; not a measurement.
{"formula": "VF3·2H2O", "space_group": "P2_1/c", "property": "altermagnetism and spin splitting", "method": {"name": "r²SCAN+U+rVV10 (U = 1 eV on V)", "program": "dft", "known_error": "Its classing of a given order agreed with a second analysis for all 137 antiferromagnets in our tests, and r²SCAN overstated the largest splitting by 40% in the one metal that we set against photoemission (Yang et al., arXiv:2405.12575)."}, "notes": ["These values belong to the calculated collinear order, which may well not be the real one, and another order would have others.", "A mean splitting is over a k-mesh with points where symmetry allows no splitting, which in our tests made it typically 5% too low, and can hide most of a small one.", "The remaining notes are on the crystal's structure and ground state.", "In our tests on five chlorides and bromides, the gap in r²SCAN with a U was up to 1.5 eV too narrow. We have tested no fluoride, whose gap may be several eV too narrow.", "r²SCAN+U+rVV10 can choose the wrong magnetic order, or give one to a crystal that really has none."], "caution": "Some of these results are doubtful; see the notes after them.", "values": {"is_altermagnet": true, "largest_spin_moment_within_a_sphere_μB": 1.51, "wave_type": "d", "mean_splitting_in_the_top_1_eV_of_filled_states_eV": 0.004, "mean_splitting_in_the_bottom_1_eV_of_empty_states_eV": 0.0, "largest_splitting_in_those_filled_states_eV": 0.018, "is_clearly_below_other_sorts_of_order": false, "best_other_order_less_best_altermagnet_meV_per_magnetic_atom": null}, "structure": {"cell": {"a": 5.398, "b": 9.81, "c": 7.161, "beta": 107.98}, "sites": [["V", "2a", 0, 0, 0], ["V", "2d", 0.5, 0, 0.5], ["O", "4e", 0.1265, 0.1634, 0.875], ["O", "4e", 0.2464, 0.6293, 0.0699], ["H", "4e", 0.2238, 0.148, 0.7812], ["H", "4e", 0.2265, 0.2318, 0.9684], ["H", "4e", 0.2464, 0.7241, 0.0246], ["H", "4e", 0.2485, 0.6326, 0.2075], ["F", "4e", 0.244, 0.6183, 0.4401], ["F", "4e", 0.2445, 0.0478, 0.2512], ["F", "4e", 0.3854, 0.1483, 0.6231]], "relaxed_in": "r²SCAN+U+rVV10 (U = 1 eV on V)", "starting_structure": "a measured one from the Crystallography Open Database"}, "ground_state": {"method": "r²SCAN+U+rVV10", "program": "dft", "energy_above_hull_meV_per_atom": 0, "magnetic_order": "antiferromagnetic"}, "notes_on_the_results": {"notes": ["In the calculated order, spins are opposed in all of the V1–V2 pairs at 3.76 Å and in all at 5.11 Å. An element's sites are numbered as they come in the structure. The real crystal's pattern can be another.", "It is an altermagnet, of d-wave type. No translation or inversion takes one spin's atoms to the other's, but a twofold screw rotation does. So the two spins' bands are split, with a sign that changes across two surfaces through Γ. Of the orders that were searched, the best that isn't an altermagnet came out no higher than it. That compares the best order of each sort on the structure and k-points of the search's rougher runs, and so leaves out what each gains by relaxing. An order that alternates from cell to cell is no altermagnet. For each of the 7 distinct ways to double the cell, the one that is most like this order was also run, with no atom moved from this order's own relaxed structure. The lowest of those, which alternates across the (010) planes, lies within 0.5 meV per V of it, which is too close to rank.", "The splittings leave out spin–orbit coupling, and are between each band and the same band of the other spin at its k-point. The largest splitting found in the top 1 eV of the filled states is 0.018 eV, between −0.14 and −0.12 eV from the valence top, at a point near k = (0.25, 0.17, −0.58). Bands are paired in order of energy, which understates a splitting where they cross. Here k is in the reciprocal axes of the conventional cell.", "The remaining notes are on the crystal's structure and ground state.", "Its volume ends 5% smaller than in the measured structure from which it began. The calculation leaves out thermal and zero-point expansion."]}, "run_times": {"this_property": ["r²SCAN+U+rVV10 single point, 8 runs (spin-polarised): from 38 s (40 atoms, 64 k-points) to 86 s (80 atoms, 32 k-points) on 16 vCPUs (AMD EPYC), summing to 8.3 min."]}}